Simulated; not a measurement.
{"material": "amorphous La₀.₉Y₀.₁O₁.₅ on 4H-SiC", "family": "amorphous insulators on GaN and silicon carbide", "design": {"channel": "4H-SiC", "host": "La", "guest": "Y", "share": 0.1, "nitrogen": 0}, "what": "one cell of amorphous La₀.₉Y₀.₁O₁.₅", "formula": "La34Y4O57", "method": "Quenched from the melt with the learned potential PET-MAD, which also gave the vibrations, and relaxed with its cell in r²SCAN (our DFT code). The gap with vibrations is from one snapshot, so its difference from the gap at rest is noisy. A gap is at Γ. It passes over one filled level for every 20 anions, and up to as many empty ones that are spread over fewer than ten atoms. The optical permittivity is from r²SCAN in VASP.", "check_against_measurements": {"summary": "Barriers for holes were compared with 18 photoemission values from three groups, mostly of simple oxides on GaN. A change of insulator within one group's values was 0.63 eV off, against 1.03 eV for predicting no change, but among the metal oxides alone it was hardly better than predicting no change. Barriers for electrons failed the same check (1.6 eV off, no better than no change), and oxynitrides, the interface's own dipole and the other properties are unchecked.", "properties": {"barrier for holes": {"bar": "missed, with an error in a change of 0.63 eV, where 0.5 was allowed and predicting no change gives 1.03", "least_change_taken_as_resolved": "0.65 eV"}}, "failed": {"barrier for electrons": "an error in a change of 1.63 eV, against a bar of 0.50 and 1.60 for predicting no change"}}, "known_limit": "Against 12 measured cases on GaN and SiC, ten of this method's conduction edges were within about 0.8 eV, as often high as low. MgO's was about 3 eV too low, and that of an oxide of Al and Ti 1.5 eV too high. So a change in the barrier for electrons between insulators was no better than predicting none.", "caveats": ["By our own rule, a cell is partly crystallised if its cations' strongest Bragg peak is over half a perfect crystal's. Glassy ones have 0.15 to 0.4 of it, and some lie between.", "The hybrid's gaps of these glasses can miss those of real films by about 2 eV either way. Silica's is 9.9 eV against a measured 8.9 (Afanas'ev and Stesmans, 2000), and MgO's barriers on GaN are 2.3 eV for holes and 0.1 for electrons, against a measured 1.2 and 2.8 (Supardan and colleagues, 2019)."], "quench_ps": 14.1, "partly_crystallised": false, "density_g_cm3": 5.901, "optical_permittivity_zz": 4.157, "gap_ev": {"r2scan": 3.656, "hse06": 4.634, "dielectric_dependent_pbe0": 5.29, "dielectric_dependent_pbe0_with_vibrations": 5.132}, "cations": {"La": {"anions_around": 6.029, "median_bond_angstrom": 2.442}, "Y": {"anions_around": 6.0, "median_bond_angstrom": 2.296}}, "largest_force_left_ev_angstrom": 0.026, "structure_from_learned_potential": {"lattice_angstrom": [[11.841, 0.0, 0.0], [0.0, 11.841, 0.0], [0.0, 0.0, 11.841]], "sites_fractional": [["O", 0.8618, 0.1999, 0.769], ["La", 0.062, 0.2348, 0.7533], ["Y", 0.6871, 0.5947, 0.0894], ["O", 0.1106, 0.3135, 0.173], ["La", 0.1431, 0.3809, 0.9889], ["Y", 0.6622, 0.0592, 0.0382], ["O", 0.5892, 0.162, 0.1872], ["O", 0.343, 0.5758, 0.219], ["La", 0.7723, 0.2127, 0.5844], ["O", 0.9808, 0.4078, 0.8812], ["La", 0.1913, 0.6944, 0.0831], ["La", 0.394, 0.7519, 0.6285], ["La", 0.5587, 0.0494, 0.3701], ["O", 0.3744, 0.0509, 0.9264], ["O", 0.4097, 0.5811, 0.7273], ["La", 0.2981, 0.3753, 0.2427], ["O", 0.0462, 0.9918, 0.7474], ["La", 0.9158, 0.9602, 0.4122], ["La", 0.9603, 0.6134, 0.9263], ["O", 0.0698, 0.1777, 0.9492], ["O", 0.9967, 0.0251, 0.2462], ["O", 0.0143, 0.6271, 0.7344], ["O", 0.227, 0.3565, 0.806], ["O", 0.2958, 0.8776, 0.7497], ["La", 0.1765, 0.9994, 0.913], ["O", 0.8884, 0.7789, 0.5249], ["La", 0.0596, 0.2924, 0.4535], ["La", 0.2365, 0.6331, 0.395], ["La", 0.0365, 0.8085, 0.653], ["O", 0.4233, 0.6981, 0.4299], ["O", 0.5787, 0.1748, 0.9199], ["Y", 0.5625, 0.3147, 0.0515], ["O", 0.8988, 0.293, 0.2936], ["La", 0.4457, 0.7925, 0.2101], ["La", 0.2382, 0.0204, 0.6119], ["O", 0.8102, 0.7337, 0.0247], ["La", 0.5512, 0.0576, 0.7329], ["O", 0.5005, 0.2668, 0.6776], ["O", 0.2374, 0.1315, 0.7647], ["La", 0.9855, 0.4704, 0.2505], ["O", 0.6132, 0.6864, 0.2402], ["O", 0.8477, 0.0342, 0.0314], ["O", 0.9082, 0.796, 0.284], ["O", 0.5235, 0.9405, 0.0931], ["La", 0.1932, 0.9675, 0.2998], ["La", 0.5789, 0.4774, 0.6291], ["O", 0.7216, 0.0338, 0.6561], ["O", 0.3651, 0.3051, 0.0453], ["O", 0.6944, 0.6383, 0.6533], ["O", 0.2195, 0.7821, 0.2619], ["O", 0.802, 0.5301, 0.217], ["La", 0.7097, 0.3358, 0.2881], ["O", 0.9172, 0.5363, 0.4298], ["La", 0.9228, 0.8663, 0.1099], ["La", 0.713, 0.839, 0.5919], ["O", 0.0394, 0.3928, 0.6206], ["O", 0.7492, 0.394, 0.6699], ["O", 0.3597, 0.7565, 0.0273], ["O", 0.6599, 0.9488, 0.8848], ["O", 0.1544, 0.4552, 0.3629], ["O", 0.3645, 0.2051, 0.3067], ["O", 0.9345, 0.1501, 0.5095], ["O", 0.6292, 0.2189, 0.4391], ["La", 0.8583, 0.011, 0.8231], ["La", 0.7826, 0.3528, 0.8771], ["O", 0.5537, 0.4231, 0.9041], ["La", 0.3824, 0.2448, 0.8412], ["La", 0.3883, 0.0987, 0.1268], ["La", 0.4194, 0.5611, 0.9254], ["O", 0.2074, 0.6812, 0.5863], ["La", 0.1865, 0.5257, 0.7146], ["O", 0.3946, 0.9628, 0.2916], ["O", 0.6497, 0.4972, 0.4395], ["O", 0.0566, 0.5468, 0.0862], ["La", 0.882, 0.5343, 0.6139], ["O", 0.7588, 0.286, 0.0674], ["O", 0.5735, 0.4477, 0.181], ["La", 0.4582, 0.8724, 0.9138], ["O", 0.0631, 0.8078, 0.9838], ["O", 0.851, 0.8304, 0.7503], ["O", 0.2135, 0.0152, 0.1122], ["Y", 0.5086, 0.5513, 0.3342], ["O", 0.3953, 0.4343, 0.4271], ["O", 0.1052, 0.927, 0.4851], ["La", 0.9588, 0.1808, 0.1274], ["O", 0.2112, 0.1996, 0.5259], ["O", 0.442, 0.0469, 0.5554], ["La", 0.4038, 0.2526, 0.4995], ["O", 0.5644, 0.6841, 0.9679], ["O", 0.7769, 0.5468, 0.9109], ["La", 0.7865, 0.6704, 0.3594], ["O", 0.5482, 0.8435, 0.7158], ["O", 0.7074, 0.9274, 0.414], ["La", 0.7044, 0.7322, 0.8437], ["O", 0.2156, 0.5671, 0.9135]]}, "structure_after_r2scan": {"lattice_angstrom": [[11.615, 0.027, -0.341], [0.027, 11.898, 0.013], [-0.341, 0.013, 12.208]], "sites_fractional": [["O", 0.8527, 0.1971, 0.7795], ["La", 0.0555, 0.2432, 0.7625], ["Y", 0.7014, 0.6002, 0.0664], ["O", 0.1221, 0.3176, 0.1627], ["La", 0.1556, 0.3851, 0.9894], ["Y", 0.6718, 0.0711, 0.0336], ["O", 0.5929, 0.1479, 0.1889], ["O", 0.3433, 0.5808, 0.2301], ["La", 0.7584, 0.2113, 0.5994], ["O", 0.9809, 0.4027, 0.8851], ["La", 0.2032, 0.696, 0.0902], ["La", 0.3919, 0.7489, 0.6324], ["La", 0.5563, 0.067, 0.3644], ["O", 0.3617, 0.0481, 0.9359], ["O", 0.4135, 0.5765, 0.7358], ["La", 0.3115, 0.3703, 0.247], ["O", 0.0417, 0.9815, 0.7428], ["La", 0.907, 0.9764, 0.399], ["La", 0.9723, 0.6192, 0.918], ["O", 0.0804, 0.1748, 0.9476], ["O", 0.9984, 0.029, 0.2477], ["O", 0.0096, 0.627, 0.7283], ["O", 0.2297, 0.36, 0.812], ["O", 0.3129, 0.8881, 0.7426], ["La", 0.168, 0.9964, 0.9122], ["O", 0.8755, 0.7376, 0.5197], ["La", 0.0447, 0.3065, 0.4583], ["La", 0.2388, 0.6352, 0.3951], ["La", 0.0277, 0.8032, 0.6414], ["O", 0.4287, 0.6968, 0.4457], ["O", 0.5593, 0.192, 0.9431], ["Y", 0.5722, 0.3138, 0.0854], ["O", 0.9109, 0.2891, 0.2742], ["La", 0.4737, 0.8023, 0.196], ["La", 0.2202, 0.0259, 0.6133], ["O", 0.8239, 0.7339, 0.016], ["La", 0.5361, 0.0441, 0.7137], ["O", 0.4931, 0.2494, 0.6859], ["O", 0.2287, 0.1322, 0.7641], ["La", 0.9964, 0.4598, 0.2345], ["O", 0.6188, 0.6736, 0.2303], ["O", 0.8597, 0.0214, 0.0237], ["O", 0.8909, 0.8121, 0.2808], ["O", 0.5334, 0.943, 0.0844], ["La", 0.198, 0.9662, 0.3007], ["La", 0.5646, 0.4853, 0.6118], ["O", 0.7105, 0.0268, 0.6475], ["O", 0.3696, 0.3128, 0.0546], ["O", 0.6799, 0.6386, 0.6524], ["O", 0.1841, 0.7786, 0.2649], ["O", 0.8043, 0.5213, 0.2025], ["La", 0.7328, 0.3594, 0.3334], ["O", 0.9025, 0.4785, 0.423], ["La", 0.9397, 0.8637, 0.1116], ["La", 0.7043, 0.8317, 0.574], ["O", 0.0364, 0.3982, 0.6284], ["O", 0.737, 0.3965, 0.6716], ["O", 0.3707, 0.7567, 0.0264], ["O", 0.6542, 0.9672, 0.8789], ["O", 0.1632, 0.4542, 0.3603], ["O", 0.3677, 0.1989, 0.3127], ["O", 0.9099, 0.1679, 0.4988], ["O", 0.6208, 0.2349, 0.4516], ["La", 0.8522, 0.0043, 0.8189], ["La", 0.7785, 0.3571, 0.8809], ["O", 0.5904, 0.4618, 0.9857], ["La", 0.3815, 0.2346, 0.8488], ["La", 0.3863, 0.0949, 0.1227], ["La", 0.4254, 0.5672, 0.9279], ["O", 0.2019, 0.6795, 0.5837], ["La", 0.1838, 0.5257, 0.7161], ["O", 0.4024, 0.9585, 0.2795], ["O", 0.6675, 0.5236, 0.444], ["O", 0.064, 0.5514, 0.0831], ["La", 0.8673, 0.5336, 0.6035], ["O", 0.7694, 0.2557, 0.0502], ["O", 0.5552, 0.4078, 0.2399], ["La", 0.463, 0.8779, 0.9103], ["O", 0.0706, 0.8042, 0.98], ["O", 0.8429, 0.8309, 0.7304], ["O", 0.2071, 0.0041, 0.1169], ["Y", 0.5107, 0.5563, 0.3384], ["O", 0.419, 0.4437, 0.4566], ["O", 0.0886, 0.9282, 0.4847], ["La", 0.9641, 0.1788, 0.1182], ["O", 0.202, 0.2016, 0.5236], ["O", 0.4258, 0.0469, 0.5461], ["La", 0.3958, 0.2504, 0.5072], ["O", 0.5704, 0.6984, 0.9535], ["O", 0.7836, 0.5528, 0.8956], ["La", 0.7977, 0.6634, 0.3427], ["O", 0.5557, 0.8397, 0.7079], ["O", 0.7004, 0.9326, 0.4076], ["La", 0.7055, 0.7297, 0.8267], ["O", 0.2179, 0.5717, 0.9143]]}, "run_times": ["r²SCAN and HSE06 on the channel's crystal in our DFT code (8 atoms): 8 s on 16 vCPUs (Intel Xeon).", "melt, quench and vibrations of the glass with PET-MAD, 6 runs (95 atoms): 1,788 to 1,852 s each on 4 vCPUs (AMD EPYC).", "r²SCAN relaxation of the glass in our DFT code, 6 runs (95 atoms): 297 to 774 s each on 16 vCPUs (AMD EPYC, Intel Xeon).", "levels of the glass in our DFT code, once with HSE06 and twice with dielectric-dependent PBE0, 6 runs (95 atoms): 332 to 578 s each on 16 vCPUs (AMD EPYC, Intel Xeon).", "melt and quench of the insulator on the channel with PET-MAD, 10 runs (265 atoms): 1,187 to 1,265 s each on 16 vCPUs (AMD EPYC).", "r²SCAN relaxation of the stack in our DFT code, 10 runs (361 atoms): 265 to 736 s each on 16 vCPUs (AMD EPYC, Intel Xeon)."]}